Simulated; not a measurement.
{"formula": "AuTe2Br", "space_group": "Cm", "property": "band gap", "method": {"name": "HSE06, without phonons or spin–orbit coupling, but for the values that name the coupling", "program": "dft", "known_error": "In our tests HSE06 closed several narrow gaps, of up to 0.3 eV, and an optical one of 0.75 eV. A zero can also be false where the real crystal has a lower symmetry."}, "notes": ["The calculation keeps the crystal's symmetry, so it could miss a gap that needs orbitals or charges to order, or atoms to pair."], "structure": {"cell": {"a": 12.896, "b": 4, "c": 4.809, "beta": 105.98}, "sites": [["Au", "2a", 0, 0, 0], ["Te", "2a", 0.4136, 0, 0.6335], ["Te", "2a", 0.5864, 0, 0.3626], ["Br", "2a", 0.2375, 0, 0.9171]], "relaxed_in": "r²SCAN+rVV10", "starting_structure": "a calculated one from the Open Quantum Materials Database"}, "values": {"band_gap_eV": 0.0, "band_gap_with_spin_orbit_eV": 0.0}, "ground_state": {"method": "r²SCAN+rVV10", "program": "dft", "energy_above_hull_meV_per_atom": 18, "band_gap_eV": 0.0, "band_gap_with_spin_orbit_eV": 0.0, "magnetic_order": "none"}, "notes_on_the_results": {"notes": ["The valence and conduction bands overlap, by at least 0.13 eV.", "When HSE06 is made self-consistent with spin–orbit coupling, any gap is still under 0.05 eV.", "The remaining notes are on the crystal's structure and ground state.", "The crystal lies 18 meV per atom above another structure of this formula, one built by analogy with a form of AuTe₂Cl, in space group Cmcm."]}, "run_times": {"this_property": ["HSE06 single point with band energies (4 atoms, 144 k-points, bands at 4 k-points): 18 s on 16 vCPUs (AMD EPYC).", "HSE06+SOC single point with band energies (4 atoms, 144 k-points, bands at 2 k-points): 2.1 min on 16 vCPUs (AMD EPYC).", "Together these used 39 vCPU-minutes."]}}